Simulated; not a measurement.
{"formula": "Zn2MnN3", "space_group": "Cmc2_1", "property": "altermagnetism and spin splitting", "method": {"name": "r²SCAN", "program": "dft", "known_error": "Its classing of a given order agreed with a second analysis for all 137 antiferromagnets in our tests, so it is as sure as the calculated order and structure."}, "notes": ["These values belong to the calculated collinear order, which may well not be the real one, and another order would have others.", "The remaining notes are on the crystal's structure and ground state.", "r²SCAN can choose the wrong magnetic order, or give one to a crystal that really has none."], "caution": "The crystal's structure or ground state is in some doubt; see the notes after the results.", "values": {"is_altermagnet": false, "largest_spin_moment_within_a_sphere_μB": 1.62, "best_other_order_less_best_altermagnet_meV_per_magnetic_atom": -55}, "structure": {"cell": {"a": 9.449, "b": 5.494, "c": 5.17}, "sites": [["Zn", "8b", 0.1647, 0.1677, 0], ["Mn", "4a", 0, 0.3343, 0.4875], ["N", "4a", 0, 0.3613, 0.8431], ["N", "8b", 0.1522, 0.1814, 0.3894]], "relaxed_in": "r²SCAN", "starting_structure": "a calculated one from the Alexandria database"}, "ground_state": {"method": "r²SCAN", "program": "dft", "energy_above_hull_meV_per_atom": 40, "magnetic_order": "antiferromagnetic"}, "notes_on_the_results": {"notes": ["In the calculated order, spins are parallel out to 3.16 Å, and opposed in all of the Mn–Mn pairs at 4.49 Å and in none at 5.17 Å. The real crystal's pattern can be another.", "It isn't an altermagnet, since a translation takes one spin's atoms to the other's, which makes the two spins' bands the same at every k-point. Of the orders that were searched, the best altermagnet lies 55 meV per Mn higher. That compares the best order of each sort on the structure and k-points of the search's rougher runs, and so leaves out what each gains by relaxing.", "The remaining notes are on the crystal's structure and ground state.", "Without a U, the gap in r²SCAN of a compound with moments on an open d shell can be several times too narrow."]}}